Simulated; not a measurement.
{"formula": "Fe2VGa", "space_group": "Fm-3m", "property": "phonon spectrum", "method": {"name": "harmonic phonons by finite displacements in r²SCAN", "program": "The DFT code for the forces and phonopy 4.13 for the interpolation, with our own scripts for the force constants and sums", "known_error": "In our tests on crystals that r²SCAN makes magnetic metals, the highest optical frequency at Γ, without any longitudinal shift, was typically 4% from the measured one and at worst 19% (12 crystals), but it gave a stable ferromagnet (hcp Co) a large imaginary mode in two programs."}, "notes": ["The force constants are from frozen waves at 10 distinct wavevectors, on a superlattice that is at least 11 Å across.", "Its magnetic state has less symmetry than its space group, as has any distortion that comes with it, which can split modes, and where it makes two kinds of one named point, the softer is listed.", "The electrons are smeared by 0.15 eV, which weakens any anomaly that comes from the Fermi surface.", "The sums over the modes are given whether or not the crystal survives to each temperature, and leave out anharmonicity, thermal expansion, the electrons' part and the spins' part.", "The k-points can move a metal's low modes far: in our tests a denser mesh raised one by half in one metal, and made a large imaginary one real in another.", "An instability that the Fermi surface causes between the calculated wavevectors could be missed, as could a weak one to a uniform strain.", "The Debye temperature is that of a Debye spectrum with the same mean frequency, and can lie far from the usual one, which rests on the sound waves.", "The dispersion's lines are in the reciprocal axes of the conventional cell, and run from Γ up to the wave that doubles the primitive cell. A point with * is interpolated, which is least sure for the lowest branches, and can make a real mode imaginary. The moments make some equivalent directions unlike. Each line is only one of those, and its indices don't say which.", "The remaining notes are on the crystal's structure and ground state.", "r²SCAN puts the magnetic metals Cr, Fe and Co too low in energy beside many of their compounds, so one that has been made can seem unstable, most of all where that element is among its competing phases.", "r²SCAN can give a metal moments that are too large, or that the real one lacks, and can choose the wrong order."], "caution": "The crystal's structure or ground state is in some doubt; see the notes after the results.", "structure": {"cell": {"a": 5.794}, "sites": [["Fe", "8c", 0.25, 0.25, 0.25], ["V", "4a", 0, 0, 0], ["Ga", "4b", 0.5, 0.5, 0.5]], "relaxed_in": "r²SCAN", "starting_structure": "a calculated one from the Materials Project"}, "values": {"has_imaginary_modes": false, "highest_frequency_cm-1": 301, "optical_frequencies_at_gamma_cm-1": [226, 231, 231, 247, 251, 253, 253, 271, 271], "frequencies_at_zone_boundary_cm-1": {"X": [128, 128, 192, 215, 215, 217, 217, 218, 263, 274, 289, 289], "L": [132, 140, 163, 170, 181, 216, 238, 253, 261, 271, 274, 277]}, "dispersion_cm-1": {"(ζ, 0, 0)": {"ζ = 0": [0, 0, 0, 226, 231, 231, 247, 251, 253, 253, 271, 271], "ζ = 1/4*": [58, 58, 77, 211, 219, 227, 239, 244, 259, 271, 273, 274], "ζ = 1/2": [109, 110, 148, 185, 190, 218, 229, 249, 261, 277, 279, 281], "ζ = 3/4*": [136, 139, 179, 182, 193, 221, 225, 243, 244, 276, 285, 288], "ζ = 1": [132, 137, 194, 210, 212, 214, 217, 226, 244, 269, 289, 290]}, "(ζ, ζ, 0)": {"ζ = 0": [0, 0, 0, 226, 231, 231, 247, 251, 253, 253, 271, 271], "ζ = 1/4*": [47, 79, 123, 199, 207, 228, 242, 244, 263, 270, 272, 275], "ζ = 1/2": [93, 130, 165, 189, 220, 224, 227, 238, 245, 277, 282, 282], "ζ = 3/4*": [124, 151, 157, 209, 216, 218, 218, 221, 267, 276, 287, 291], "ζ = 1": [128, 128, 192, 215, 215, 217, 217, 218, 263, 274, 289, 289]}, "(ζ, ζ, ζ)": {"ζ = 0": [0, 0, 0, 226, 231, 231, 247, 251, 253, 253, 271, 271], "ζ = 1/8*": [37, 44, 78, 214, 224, 225, 242, 253, 255, 265, 272, 272], "ζ = 1/4*": [72, 83, 145, 196, 206, 209, 246, 254, 262, 270, 271, 273], "ζ = 3/8*": [108, 118, 172, 182, 188, 220, 233, 253, 254, 274, 274, 278], "ζ = 1/2": [132, 140, 163, 170, 181, 216, 238, 253, 261, 271, 274, 277]}}, "density_of_states": {"bin_width_cm-1": 20, "percent_of_modes": [0, 0, 0, 1, 2, 3, 9, 4, 8, 8, 12, 14, 13, 17, 10, 0]}, "mean_frequency_cm-1": 215, "mean_frequency_by_element_cm-1": {"Fe": 220, "V": 227, "Ga": 194}, "debye_temperature_of_the_mean_frequency_K": 413, "widest_gap_cm-1": 0, "zero_point_energy_meV_per_atom": 40.0, "vibrational_free_energy_meV_per_atom": {"50 K": 40, "100 K": 38, "200 K": 26, "298 K": 3, "600 K": -108, "1000 K": -314}, "vibrational_entropy_J_per_K_mol_atoms": {"50 K": 1.1, "100 K": 6.1, "200 K": 17.6, "298 K": 26.3, "600 K": 42.9, "1000 K": 55.4}, "isochoric_heat_capacity_J_per_K_mol_atoms": {"50 K": 3.2, "100 K": 12.1, "200 K": 20.3, "298 K": 22.7, "600 K": 24.4, "1000 K": 24.7}, "isochoric_specific_heat_at_298_K_J_per_g_K": 0.391, "mean_on_site_force_constant_N_per_m": {"Fe": 169, "V": 160, "Ga": 171}, "rms_displacement_along_one_axis_at_298_K_Å": {"Fe": 0.065, "V": 0.063, "Ga": 0.067}, "rms_displacement_along_one_axis_at_0_K_Å": {"Fe": 0.039, "V": 0.04, "Ga": 0.038}}, "ground_state": {"method": "r²SCAN", "program": "dft", "energy_above_hull_meV_per_atom": 18, "magnetic_order": "antiferromagnetic"}, "notes_on_the_results": {"notes": ["The zone's boundary is listed only where a wave doubles the cell. The softest mode there has 58% of its kinetic energy on Ga and 42% on Fe, and moves the atoms mostly across the wavevector. Ga moves furthest.", "The spectrum has no gap wider than 6 cm⁻¹.", "The forces are those of its calculated antiferromagnetic order at 0 K.", "The remaining notes are on the crystal's structure and ground state.", "In its magnetic order, a distortion strains the crystal by up to 0.8%, which is averaged out in the structure that is given."]}, "run_times": {"this_property": ["r²SCAN single point, 29 runs (spin-polarised): from 17 s (8 atoms, 1,536 k-points) to 8.6 min (32 atoms, 384 k-points) on 16 vCPUs (AMD EPYC), summing to 1.9 h.", "phonopy, phonon spectrum and thermal properties from given force constants (4 atoms): 2 s on 4 vCPUs (AMD EPYC).", "phonopy, phonon density of states from given force constants (4 atoms): 2 s on 4 vCPUs (AMD EPYC).", "phonopy, phonon dispersion from given force constants (4 atoms): 2 s on 4 vCPUs (AMD EPYC).", "Together these used 30 vCPU-hours."]}}